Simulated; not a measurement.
{"series": "A radical takes an atom from the surface (the surface: diamond(111), with one H on each top C atom; the site: 1; the bond: to H; the atom's end groups: H; the atom's bonds to the solid: 3)", "what_changes": "the etchant", "about": "These values are gathered from the members' own records, and the series may have further members that aren't given here. A pair of members is compared in the methods that have both. The methods disagree on it if two put it in opposite orders, each by more than any stated margin, and it's otherwise too close to tell if one is within that margin. Signs are counted likewise. A percentage is null where the mean size is within the margin. Agreement between methods doesn't show that they're right.", "quantities": [{"quantity": "the largest rise on the whole way from the reactants to the products, any desorption included, in eV", "methods_and_checks": ["Plane-wave PAW DFT on slabs in the DFT code, with no zero-point terms. A learned potential proposed the structures, r²SCAN+rVV10 converged them, and any other method is a single point on those. For five abstractions of H from silanes and germane by H or Br atoms in the gas, whose measured activation energies are 0.03 to 0.22 eV, r²SCAN+rVV10 and HSE06-D3(BJ) gave no barrier, and CCSD(T) on r²SCAN+rVV10's paths was 67% too low, so all missed our mark. RPBE has no dispersion term, so can put a state that dispersion binds, as it does a large adsorbed molecule, far too high. The methods' agreement is therefore also counted without it. A value “on a cluster” is a hybrid's on the slab, corrected to the named method on a cluster that is cut from it, and so isn't independent of that hybrid's."], "members": [{"member": "Br", "note": "No saddle was found. Its own record lists a doubt. It rests on a state in which the gas has taken part of an electron from the slab with no covalent bond, which semilocal DFT probably puts too low.", "r²SCAN+rVV10": 1.41, "HSE06-D3(BJ)": 1.16, "rev-vdW-DF2": 1.51, "RPBE": 1.14}, {"member": "Cl", "note": "No saddle was found. Its own record lists a doubt. It rests on a state in which the gas has taken part of an electron from the slab with no covalent bond, which semilocal DFT probably puts too low.", "r²SCAN+rVV10": 1.03, "HSE06-D3(BJ)": 0.69, "rev-vdW-DF2": 1.16, "RPBE": 0.8}, {"member": "F", "note": "No saddle was found. Its own record lists a doubt. One of its states has partly filled levels, and so no true spin state.", "r²SCAN+rVV10": 0.49, "CCSD(T) on a cluster": 0.34, "HSE06-D3(BJ)": 0.42, "rev-vdW-DF2": 0.48, "RPBE": 0.24, "ωB97M-V on a cluster": 0.38}, {"member": "I", "note": "No saddle was found. Its own record lists a doubt. It rests on a state in which the gas has taken part of an electron from the slab with no covalent bond, which semilocal DFT probably puts too low.", "r²SCAN+rVV10": 1.75, "HSE06-D3(BJ)": 1.62, "rev-vdW-DF2": 1.81, "RPBE": 1.42}, {"member": "O", "note": "A path with no barrier was found. The rise from the adsorbed complex is unknown."}, {"member": "OH", "note": "No saddle was found. Its own record lists a doubt.", "r²SCAN+rVV10": 0.34, "CCSD(T) on a cluster": 0.29, "HSE06-D3(BJ)": 0.3, "rev-vdW-DF2": 0.32, "RPBE": 0.06, "ωB97M-V": 0.3}], "agreement": {"margin": 0.03, "all methods but RPBE and CCSD(T) on a cluster and ωB97M-V on a cluster": {"on_each_member's_sign": {"agree": 5, "disagree": 0}, "on_each_pair's_order": {"agree": 10, "disagree": 0}}, "all methods": {"on_each_member's_sign": {"agree": 5, "disagree": 0}, "on_each_pair's_order": {"agree": 10, "disagree": 0}}, "HSE06-D3(BJ) against r²SCAN+rVV10": {"on_each_member's_sign": {"agree": 5, "disagree": 0}, "on_each_pair's_order": {"agree": 10, "disagree": 0}, "mean_difference": -0.166, "mean_absolute_difference_as_percent_of_the_mean_size": 16.5, "mean_absolute_difference_in_changes_between_members_as_percent_of_their_mean_size": 20.9}, "rev-vdW-DF2 against r²SCAN+rVV10": {"on_each_member's_sign": {"agree": 5, "disagree": 0}, "on_each_pair's_order": {"agree": 10, "disagree": 0}, "mean_difference": 0.052, "mean_absolute_difference_as_percent_of_the_mean_size": 6.4, "mean_absolute_difference_in_changes_between_members_as_percent_of_their_mean_size": 11.0}, "RPBE against r²SCAN+rVV10": {"on_each_member's_sign": {"agree": 5, "disagree": 0}, "on_each_pair's_order": {"agree": 10, "disagree": 0}, "mean_difference": -0.272, "mean_absolute_difference_as_percent_of_the_mean_size": 27.1, "mean_absolute_difference_in_changes_between_members_as_percent_of_their_mean_size": 6.1}, "CCSD(T) on a cluster against r²SCAN+rVV10": {"on_each_member's_sign": {"agree": 2, "disagree": 0}, "on_each_pair's_order": {"agree": 1, "disagree": 0}, "mean_difference": -0.1, "mean_absolute_difference_as_percent_of_the_mean_size": 24.1, "mean_absolute_difference_in_changes_between_members_as_percent_of_their_mean_size": 66.7}}}, {"quantity": "the adsorption energy, in eV", "methods_and_checks": ["Plane-wave PAW DFT on slabs in the DFT code, with no zero-point terms. A learned potential proposed the structures, r²SCAN+rVV10 converged them, and any other method is a single point on those. For five abstractions of H from silanes and germane by H or Br atoms in the gas, whose measured activation energies are 0.03 to 0.22 eV, r²SCAN+rVV10 and HSE06-D3(BJ) gave no barrier, and CCSD(T) on r²SCAN+rVV10's paths was 67% too low, so all missed our mark. RPBE has no dispersion term, so can put a state that dispersion binds, as it does a large adsorbed molecule, far too high. The methods' agreement is therefore also counted without it. A value “on a cluster” is a hybrid's on the slab, corrected to the named method on a cluster that is cut from it, and so isn't independent of that hybrid's."], "members": [{"member": "Br", "note": "Its own record lists a doubt. It rests on a state in which the gas has taken part of an electron from the slab with no covalent bond, which semilocal DFT probably puts too low.", "r²SCAN+rVV10": -1.04, "HSE06-D3(BJ)": -0.66, "rev-vdW-DF2": -1.07, "RPBE": -0.8}, {"member": "Cl", "note": "Its own record lists a doubt. It rests on a state in which the gas has taken part of an electron from the slab with no covalent bond, which semilocal DFT probably puts too low.", "r²SCAN+rVV10": -1.23, "HSE06-D3(BJ)": -0.78, "rev-vdW-DF2": -1.31, "RPBE": -1.07}, {"member": "F", "note": "Its own record lists a doubt. One of its states has partly filled levels, and so no true spin state. It rests on a state in which the gas has taken part of an electron from the slab with no covalent bond, which semilocal DFT probably puts too low.", "r²SCAN+rVV10": -1.6, "HSE06-D3(BJ)": -0.91, "rev-vdW-DF2": -1.97, "RPBE": -1.67}, {"member": "I", "note": "Its own record lists a doubt. It rests on a state in which the gas has taken part of an electron from the slab with no covalent bond, which semilocal DFT probably puts too low.", "r²SCAN+rVV10": -0.78, "HSE06-D3(BJ)": -0.54, "rev-vdW-DF2": -0.81, "RPBE": -0.52}, {"member": "O", "note": "Its own record lists a doubt. It rests on a state in which the gas has taken part of an electron from the slab with no covalent bond, which semilocal DFT probably puts too low.", "r²SCAN+rVV10": -0.41, "HSE06-D3(BJ)": -0.13, "rev-vdW-DF2": -0.64, "RPBE": -0.42}], "agreement": {"margin": 0.03, "all methods but RPBE": {"on_each_member's_sign": {"agree": 5, "disagree": 0}, "on_each_pair's_order": {"agree": 10, "disagree": 0}}, "all methods": {"on_each_member's_sign": {"agree": 5, "disagree": 0}, "on_each_pair's_order": {"agree": 10, "disagree": 0}}, "HSE06-D3(BJ) against r²SCAN+rVV10": {"on_each_member's_sign": {"agree": 5, "disagree": 0}, "on_each_pair's_order": {"agree": 10, "disagree": 0}, "mean_difference": 0.408, "mean_absolute_difference_as_percent_of_the_mean_size": 40.3, "mean_absolute_difference_in_changes_between_members_as_percent_of_their_mean_size": 37.8}, "rev-vdW-DF2 against r²SCAN+rVV10": {"on_each_member's_sign": {"agree": 5, "disagree": 0}, "on_each_pair's_order": {"agree": 10, "disagree": 0}, "mean_difference": -0.148, "mean_absolute_difference_as_percent_of_the_mean_size": 14.6, "mean_absolute_difference_in_changes_between_members_as_percent_of_their_mean_size": 31.1}, "RPBE against r²SCAN+rVV10": {"on_each_member's_sign": {"agree": 5, "disagree": 0}, "on_each_pair's_order": {"agree": 10, "disagree": 0}, "mean_difference": 0.116, "mean_absolute_difference_as_percent_of_the_mean_size": 14.6, "mean_absolute_difference_in_changes_between_members_as_percent_of_their_mean_size": 32.2}}}, {"quantity": "the reaction energy, in eV", "methods_and_checks": ["Plane-wave PAW DFT on slabs in the DFT code, with no zero-point terms. A learned potential proposed the structures, r²SCAN+rVV10 converged them, and any other method is a single point on those. For five abstractions of H from silanes and germane by H or Br atoms in the gas, whose measured activation energies are 0.03 to 0.22 eV, r²SCAN+rVV10 and HSE06-D3(BJ) gave no barrier, and CCSD(T) on r²SCAN+rVV10's paths was 67% too low, so all missed our mark. RPBE has no dispersion term, so can put a state that dispersion binds, as it does a large adsorbed molecule, far too high. The methods' agreement is therefore also counted without it. A value “on a cluster” is a hybrid's on the slab, corrected to the named method on a cluster that is cut from it, and so isn't independent of that hybrid's."], "members": [{"member": "Br", "note": "Its own record lists a doubt.", "r²SCAN+rVV10": 0.37, "CCSD(T) on a cluster": 0.66, "HSE06-D3(BJ)": 0.51, "rev-vdW-DF2": 0.44, "RPBE": 0.34, "ωB97M-V on a cluster": 0.7}, {"member": "Cl", "note": "Its own record lists a doubt.", "r²SCAN+rVV10": -0.21, "CCSD(T) on a cluster": 0.08, "HSE06-D3(BJ)": -0.1, "rev-vdW-DF2": -0.15, "RPBE": -0.27, "ωB97M-V on a cluster": 0.01}, {"member": "F", "note": "Its own record lists a doubt. One of its states has partly filled levels, and so no true spin state.", "r²SCAN+rVV10": -1.61, "CCSD(T) on a cluster": -1.43, "HSE06-D3(BJ)": -1.49, "rev-vdW-DF2": -1.77, "RPBE": -1.75, "ωB97M-V on a cluster": -1.41}, {"member": "I", "note": "Its own record lists a doubt.", "r²SCAN+rVV10": 0.97, "CCSD(T) on a cluster": 1.23, "HSE06-D3(BJ)": 1.07, "rev-vdW-DF2": 1.0, "RPBE": 0.9, "ωB97M-V on a cluster": 1.28}, {"member": "O", "note": "Its own record lists a doubt.", "r²SCAN+rVV10": -0.32, "HSE06-D3(BJ)": -0.13, "rev-vdW-DF2": -0.29, "RPBE": -0.4}, {"member": "OH", "note": "Its own record lists a doubt.", "r²SCAN+rVV10": -0.88, "CCSD(T) on a cluster": -0.72, "HSE06-D3(BJ)": -0.81, "rev-vdW-DF2": -0.97, "RPBE": -1.0, "ωB97M-V": -0.71}], "agreement": {"margin": 0.03, "all methods but CCSD(T) on a cluster and RPBE and ωB97M-V on a cluster": {"on_each_member's_sign": {"agree": 6, "disagree": 0}, "on_each_pair's_order": {"agree": 14, "disagree": 0, "too_close_to_tell": 1}}, "all methods": {"on_each_member's_sign": {"agree": 5, "disagree": 1}, "on_each_pair's_order": {"agree": 14, "disagree": 0, "too_close_to_tell": 1}}, "HSE06-D3(BJ) against r²SCAN+rVV10": {"on_each_member's_sign": {"agree": 6, "disagree": 0}, "on_each_pair's_order": {"agree": 14, "disagree": 0, "too_close_to_tell": 1}, "mean_difference": 0.122, "mean_absolute_difference_as_percent_of_the_mean_size": 16.7, "mean_absolute_difference_in_changes_between_members_as_percent_of_their_mean_size": 4.4}, "rev-vdW-DF2 against r²SCAN+rVV10": {"on_each_member's_sign": {"agree": 6, "disagree": 0}, "on_each_pair's_order": {"agree": 15, "disagree": 0}, "mean_difference": -0.01, "mean_absolute_difference_as_percent_of_the_mean_size": 10.1, "mean_absolute_difference_in_changes_between_members_as_percent_of_their_mean_size": 9.5}, "RPBE against r²SCAN+rVV10": {"on_each_member's_sign": {"agree": 6, "disagree": 0}, "on_each_pair's_order": {"agree": 15, "disagree": 0}, "mean_difference": -0.0833, "mean_absolute_difference_as_percent_of_the_mean_size": 11.5, "mean_absolute_difference_in_changes_between_members_as_percent_of_their_mean_size": 4.4}, "CCSD(T) on a cluster against r²SCAN+rVV10": {"on_each_member's_sign": {"agree": 4, "disagree": 1}, "on_each_pair's_order": {"agree": 10, "disagree": 0}, "mean_difference": 0.236, "mean_absolute_difference_as_percent_of_the_mean_size": 29.2, "mean_absolute_difference_in_changes_between_members_as_percent_of_their_mean_size": 5.8}, "ωB97M-V on a cluster against r²SCAN+rVV10": {"on_each_member's_sign": {"agree": 3, "disagree": 0, "too_close_to_tell": 1}, "on_each_pair's_order": {"agree": 6, "disagree": 0}, "mean_difference": 0.265, "mean_absolute_difference_as_percent_of_the_mean_size": 33.5, "mean_absolute_difference_in_changes_between_members_as_percent_of_their_mean_size": 5.8}}}]}